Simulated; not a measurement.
{"formula": "Ba8PtN2", "space_group": "C2/m", "property": "orbital make-up of the electronic states", "method": {"name": "r²SCAN+rVV10, with Löwdin's projections of the states", "program": "our DFT code", "known_error": "In our tests on 61 crystals, our DFT code and VASP agreed within 0.05 eV on a centre and 1 point on a share nine times in ten, but another choice of orbitals often changes a share by 10 to 60% of itself, and typically moves a centre by 0.1 eV, or by 0.3 for an early metal's d and 0.7 for a metal's p."}, "notes": ["Our DFT code projects the states on free atoms' orbitals, made orthogonal by Löwdin's method, and our own script averages over energy, so counts and shares are approximate.", "The values leave out spin–orbit coupling.", "The remaining notes are on the crystal's structure and ground state.", "r²SCAN+rVV10 can give a metal moments that are too large, or that the real one lacks, and can choose the wrong order."], "caution": "Some of these results are doubtful; see the notes after them.", "values": {"filled_shells": null, "shares_at_the_fermi_level_percent": null}, "structure": {"cell": {"a": 14.358, "b": 10.543, "c": 7.283, "beta": 89.65}, "sites": [["Ba", "4i", 0.1721, 0, 0.2885], ["Ba", "4i", 0.3608, 0, 0.7278], ["Ba", "8j", 0.1131, 0.1867, 0.7613], ["Pt", "2a", 0, 0, 0], ["N", "4i", 0.199, 0, 0.6275]], "relaxed_in": "r²SCAN+rVV10", "starting_structure": "a calculated one from the Alexandria database"}, "ground_state": {"method": "r²SCAN+rVV10", "program": "our DFT code", "energy_above_hull_meV_per_atom": 60, "magnetic_order": "ferromagnetic", "kind_of_order_is_decided_in_this_method": false}, "notes_on_the_results": {"notes": ["A run for this analysis departs from the ground state's: a moment differs by 0.35 μB. So one of the two isn't converged, or they are in different states. For that reason its figures, which follow, don't count as the crystal's values. Filled states per atom, of the shells that this analysis covers, with their centre, and in brackets their mean energies around the 10% and the 90% mark: Ba 5p, 6.0 electrons at −14.12 eV (−14.64 to −13.39); Pt 5d, 9.5 electrons at −2.99 eV (−3.10 to −2.86); N 2p, 4.7 electrons at −2.01 eV (−2.23 to −1.61). Energies are from the Fermi level, and states are counted down to −12 eV, or −17 for Ba 5p. A shell may have gaps between its marks, and a little weight in a distant band can pull either one far out.", "A run for this analysis departs from the ground state's: a moment differs by 0.35 μB. So one of the two isn't converged, or they are in different states. For that reason its figures, which follow, don't count as the crystal's values. States at the Fermi level, per eV and per atom of each element: Ba 5d 0.408, Pt 5d 0.027 and N 2p 0.104. So the states there are 65% Ba 5d, 1% Pt 5d, 4% N 2p and 31% in other orbitals. The d shell of Ba is wide enough to take in part of its neighbours' states, so its share can be too high. All the states, of both spins, per eV and atom: 0.459 at the Fermi level. Below it they average 0.591 over 0.3 eV and 0.484 over 1.5 eV, and above it 0.954 and 1.228. Within 1.5 eV of the Fermi level, and averaged over about 0.1 eV, that density is highest (1.83) at +1.20 eV. It is lowest (0.14) at the lower end of that range.", "The remaining notes are on the crystal's structure and ground state.", "The magnetic order is undecided, since no order with opposed spins was tried."]}, "run_times": {"this_property": ["Our DFT code, r²SCAN+rVV10 single point with density of states, 4 runs (11 atoms, 576-point k-mesh for the density of states, spin-polarised): from 6.9 min (5×5×5 k-mesh) to 16 min (392 k-points) on 16 vCPUs (AMD EPYC), summing to 47 min.", "Of these, the runs added for the analysis of the shells (methods run: r²SCAN+rVV10) used 6.4 vCPU-hours.", "Of these, the runs added for the analysis of the Fermi level (methods run: r²SCAN+rVV10) used 6.1 vCPU-hours.", "A calculation may also rest on runs that weren't added for it."]}}